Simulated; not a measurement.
{"material": "amorphous SiO₂/largely crystalline HfO₂ with an oxide layer of 75% Sn and 25% Al", "family": "dipole layers between amorphous silica and largely crystalline hafnia", "design": {"dopant": "Sn", "codopant": "Al", "share": 25}, "added_cations_1e14_per_cm2": {"Al": 1.81, "Sn": 5.44}, "method": "Learned potentials made this structure. NEP89 quenched the two films, and PET-MAD relaxed them, and then, with every mass set to 25 u, melted the middle of the stack at 5000 K, held it at 3200 K for 4.5 ps, cooled it to 1400 K in 9 ps and then to 100 K, and relaxed it. r²SCAN at 500 eV (PAW, Γ point, dipole correction) then relaxed it for up to 12 steps, towards 0.12 eV/Å. Atoms tagged 0 stayed where the potentials put them, and those tagged 2 moved as one body. The undoped stacks' and crystalline oxides' values were calculated beforehand in the DFT code, with the same PAW files. A threshold shift is the vacuum step of a blank, which is the same stack with a layer of HfO₂, less this stack's.", "check_against_measurements": "This method missed its check: for six elements, differences between mean shifts were 0.32 V off, where 0.25 was allowed and predicting no change gives 0.44. That supports a large change's direction, and not its size. The other quantities are unchecked. Measured with Al alone, in other stacks: +40 mV for each 10¹⁴/cm² (Suarez-Segovia et al., IEEE Electron Device Letters), and +0.12 V for 0.56 nm of its oxide (Zheng et al., IEEE Transactions on Electron Devices, 2022). No measured shift was compared for Sn.", "limits": "There is no silicon channel, gate metal or fixed charge, and the layer was put at the interface by hand. The potentials have no explicit long-range electrostatics. PET-MAD's energies favour large dipoles more than r²SCAN's do, so it probably exaggerates differences between layers. The slab's free faces can set its gap. The melt's height is fixed by an assumed volume for each oxide, which the added thickness mostly repeats.", "note": "This is one small glass. Its step scatters from glass to glass by 0.6 to 1.2 V, depending on the layer, so only the mean of many is a prediction. A state's shares are as the DFT code divides it among the atoms, and another division would give other shares.", "zero_of_the_shifts": "The blank only adds HfO₂ to HfO₂, which should shift nothing, yet its vacuum step lies 0.26 ± 0.05 V from that of the stack with no layer, for an unknown cause. So the zero of these shifts is unsure by about that much, and those from the blank were mostly more negative than the measured ones.", "threshold_shift_of_all_cells_V": {"mean": 0.015, "standard_error": 0.067, "cells": 117, "mean_from_the_stack_with_no_layer": 0.282}, "r2SCAN": {"vacuum_step_hafnia_less_silica_eV": -1.903, "slab_gap_eV": 2.858, "highest_filled_state_shares": {"O": 0.94, "Si": 0.01, "Hf": 0.04, "Al": 0.01, "Sn": 0.0}, "lowest_empty_state_shares": {"O": 0.58, "Si": 0.01, "Hf": 0.07, "Al": 0.01, "Sn": 0.33}, "threshold_shift_V": 0.243, "largest_force_left_eV_per_angstrom": 0.065, "dopants": {"Al": {"effective_coordination_number": 4.17, "oxygen_bond_angstrom": 1.788, "share_of_its_oxygens_on_Si": 0.22, "share_of_its_oxygens_on_Hf": 0.56}, "Sn": {"effective_coordination_number": 4.36, "oxygen_bond_angstrom": 1.986, "share_of_its_oxygens_on_Si": 0.25, "share_of_its_oxygens_on_Hf": 0.5}}, "Si_O_Si_bridges": 44, "oxygens_on_one_Si": 8, "O_O_bonds": 0}, "structure_from_the_learned_potentials": {"cell_angstrom": [10.5, 10.5, 29.0], "elements": "O O O O O O Si O O O O Si O Si O O O O O O Si Si O O O Si O O Si Si O O Si O O O Si Si O O O Si O Si O Si O O O O O Si Si Si O O Si Si O Si O Si O Si O O O Si O O O Si O Hf Hf O O Hf O Hf Hf O O Hf O O Hf O O O O O Hf Hf Hf O O O O O O Hf O Hf O O O Hf O Hf O Hf Hf Hf O O Hf O O O O O O Hf O O O O O O O O Hf O O O Hf Hf O O Hf Hf O O O O O O O Al Sn Sn Sn O O Al Sn O Sn O O O O O O Sn O", "tags": "01110010100100101010101110010100001011001011010001100111001001001101110112221122112222222111111122212222122211122111112121111222112112212122211111111111111111111111111", "positions_angstrom": [[5.513, 0.102, 5.464], [0.236, 2.931, 9.24], [10.337, 6.383, 12.083], [5.871, 7.24, 10.46], [1.048, 9.253, 6.228], [4.401, 6.578, 8.353], [4.341, 3.609, 9.564], [0.268, 1.223, 5.423], [4.03, 0.857, 11.971], [9.171, 1.807, 7.409], [7.974, 6.078, 5.295], [3.032, 2.088, 12.367], [6.774, 4.021, 6.273], [9.333, 6.546, 8.037], [6.615, 1.2, 12.304], [2.059, 8.61, 8.542], [9.745, 0.569, 12.341], [5.366, 3.629, 8.355], [9.262, 6.608, 9.662], [2.837, 3.448, 8.915], [4.923, 7.821, 9.31], [8.251, 4.642, 6.074], [4.144, 4.862, 10.573], [7.794, 6.886, 12.025], [3.91, 3.482, 12.837], [6.03, 10.327, 8.478], [4.247, 4.987, 6.31], [6.113, 0.153, 10.052], [10.263, 1.562, 8.562], [2.239, 8.785, 10.125], [8.074, 7.434, 7.482], [4.642, 2.486, 6.056], [9.298, 1.867, 5.789], [9.106, 3.44, 5.352], [9.456, 8.762, 11.113], [2.879, 0.58, 5.963], [5.475, 1.126, 11.207], [1.345, 6.092, 11.54], [4.71, 0.629, 7.938], [7.489, 8.835, 5.368], [4.796, 1.674, 17.853], [4.408, 0.924, 6.348], [1.776, 7.44, 10.826], [1.759, 9.009, 14.943], [7.22, 0.104, 7.425], [4.017, 5.004, 12.183], [5.75, 8.758, 8.241], [9.016, 5.047, 7.463], [2.831, 7.26, 6.407], [1.209, 4.926, 10.437], [9.676, 0.558, 9.707], [1.318, 0.357, 6.344], [1.547, 7.996, 7.134], [1.574, 3.456, 9.941], [2.567, 5.683, 12.544], [5.767, 4.627, 20.199], [7.268, 7.373, 6.049], [4.265, 6.544, 6.731], [4.866, 1.848, 14.866], [5.257, 3.793, 6.742], [1.049, 0.831, 7.881], [6.168, 7.137, 12.057], [5.643, 7.14, 6.088], [7.098, 10.354, 5.813], [5.057, 2.502, 10.482], [3.868, 8.781, 10.156], [0.276, 7.023, 7.417], [10.177, 10.215, 11.013], [5.718, 8.403, 12.934], [2.022, 2.503, 11.179], [8.124, 0.929, 5.151], [9.178, 7.159, 11.209], [7.984, 2.391, 19.045], [0.52, 1.82, 23.418], [0.521, 7.075, 23.416], [5.773, 2.973, 23.84], [9.331, 5.132, 16.238], [4.475, 5.908, 16.284], [9.274, 8.225, 23.841], [9.271, 9.66, 22.312], [0.668, 0.705, 19.785], [9.156, 7.221, 19.731], [2.265, 8.222, 23.842], [7.52, 7.076, 23.421], [7.52, 0.571, 21.832], [4.02, 0.571, 21.83], [2.27, 4.409, 22.32], [5.771, 8.224, 23.849], [9.271, 5.782, 23.79], [6.817, 2.837, 16.7], [7.14, 10.493, 17.68], [2.228, 7.137, 19.808], [7.487, 6.194, 19.718], [2.264, 8.627, 18.306], [7.489, 0.573, 19.691], [9.317, 4.686, 20.115], [7.524, 3.297, 22.025], [4.02, 5.822, 21.834], [0.524, 5.814, 21.837], [0.794, 10.303, 17.988], [0.522, 3.288, 22.027], [4.02, 7.073, 23.421], [5.768, 0.533, 23.786], [2.269, 9.658, 22.311], [2.226, 9.869, 20.14], [0.52, 8.538, 22.018], [2.273, 5.78, 23.791], [5.772, 4.413, 22.315], [2.307, 4.592, 20.188], [4.18, 0.664, 19.644], [5.335, 5.82, 12.632], [5.77, 9.661, 22.317], [9.274, 4.411, 22.318], [6.032, 3.26, 18.677], [5.639, 7.117, 20.036], [2.072, 2.259, 16.671], [2.161, 3.454, 18.478], [5.894, 9.757, 20.117], [2.268, 2.97, 23.848], [5.512, 9.564, 15.605], [4.021, 3.296, 22.03], [2.564, 1.869, 19.637], [0.642, 4.805, 18.17], [3.964, 5.886, 19.727], [4.045, 7.075, 17.996], [9.269, 0.53, 23.785], [4.021, 8.544, 22.032], [0.52, 0.564, 21.833], [7.478, 4.83, 18.205], [9.312, 10.325, 20.117], [7.519, 5.823, 21.837], [5.787, 1.842, 20.118], [7.722, 4.117, 15.488], [9.271, 2.972, 23.845], [5.769, 5.782, 23.789], [4.12, 9.556, 18.417], [7.521, 1.827, 23.414], [0.373, 6.2, 19.688], [7.52, 8.544, 22.03], [2.269, 0.528, 23.783], [4.019, 1.823, 23.416], [9.334, 3.711, 18.183], [0.957, 7.575, 14.745], [6.182, 5.276, 15.533], [6.773, 7.779, 17.866], [3.063, 4.662, 15.668], [4.1, 4.37, 18.228], [2.926, 9.3, 13.874], [4.248, 7.235, 15.023], [4.56, 8.732, 14.231], [0.471, 1.041, 16.432], [3.222, 2.834, 15.091], [7.31, 8.947, 16.327], [2.17, 1.883, 13.724], [9.598, 2.433, 16.518], [5.409, 8.397, 18.83], [8.202, 1.188, 13.398], [1.308, 9.967, 10.78], [5.956, 1.029, 16.258], [2.44, 8.963, 16.4], [0.279, 2.43, 18.902], [0.596, 10.215, 15.013], [7.72, 0.344, 15.133], [0.58, 7.393, 17.838], [8.672, 7.924, 15.467], [10.221, 6.916, 16.12], [8.146, 3.078, 13.9]]}, "structure_after_r2SCAN": {"cell_angstrom": [10.5, 10.5, 29.0], "elements": "O O O O O O Si O O O O Si O Si O O O O O O Si Si O O O Si O O Si Si O O Si O O O Si Si O O O Si O Si O Si O O O O O Si Si Si O O Si Si O Si O Si O Si O O O Si O O O Si O Hf Hf O O Hf O Hf Hf O O Hf O O Hf O O O O O Hf Hf Hf O O O O O O Hf O Hf O O O Hf O Hf O Hf Hf Hf O O Hf O O O O O O Hf O O O O O O O O Hf O O O Hf Hf O O Hf Hf O O O O O O O Al Sn Sn Sn O O Al Sn O Sn O O O O O O Sn O", "tags": "01110010100100101010101110010100001011001011010001100111001001001101110112221122112222222111111122212222122211122111112121111222112112212122211111111111111111111111111", "positions_angstrom": [[5.513, 0.102, 5.464], [0.255, 2.882, 9.318], [10.502, 6.414, 12.128], [5.972, 7.18, 10.416], [1.048, 9.253, 6.228], [4.401, 6.578, 8.353], [4.349, 3.581, 9.557], [0.268, 1.223, 5.423], [4.245, 0.798, 12.007], [9.171, 1.807, 7.409], [7.974, 6.078, 5.295], [3.201, 1.997, 12.356], [6.774, 4.021, 6.273], [9.333, 6.546, 8.037], [6.86, 1.365, 12.191], [2.059, 8.61, 8.542], [9.966, 0.501, 12.305], [5.366, 3.629, 8.355], [9.383, 6.554, 9.652], [2.837, 3.448, 8.915], [4.985, 7.786, 9.307], [8.251, 4.642, 6.074], [4.182, 4.822, 10.58], [7.96, 6.673, 11.932], [4.087, 3.405, 12.826], [6.03, 10.327, 8.478], [4.247, 4.987, 6.31], [6.21, 0.146, 10.042], [10.263, 1.562, 8.562], [2.325, 8.695, 10.111], [8.074, 7.434, 7.482], [4.642, 2.486, 6.056], [9.298, 1.867, 5.789], [9.106, 3.44, 5.352], [9.518, 8.707, 11.092], [2.879, 0.58, 5.963], [5.634, 1.144, 11.192], [1.488, 6.027, 11.594], [4.71, 0.629, 7.938], [7.489, 8.835, 5.368], [5.461, 1.377, 17.876], [4.408, 0.924, 6.348], [1.94, 7.288, 10.745], [2.4, 8.742, 14.966], [7.22, 0.104, 7.425], [4.146, 4.948, 12.191], [5.75, 8.758, 8.241], [9.016, 5.047, 7.463], [2.831, 7.26, 6.407], [1.254, 4.779, 10.616], [9.735, 0.491, 9.684], [1.318, 0.357, 6.344], [1.547, 7.996, 7.134], [1.622, 3.362, 10.0], [2.717, 5.632, 12.599], [6.611, 4.26, 20.195], [7.268, 7.373, 6.049], [4.265, 6.544, 6.731], [5.407, 1.557, 14.833], [5.257, 3.793, 6.742], [1.049, 0.831, 7.881], [6.369, 7.014, 11.984], [5.643, 7.14, 6.088], [7.098, 10.354, 5.813], [5.078, 2.466, 10.453], [3.945, 8.741, 10.158], [0.276, 7.023, 7.417], [10.282, 10.137, 10.964], [6.132, 8.301, 12.903], [2.153, 2.367, 11.192], [8.124, 0.929, 5.151], [9.332, 7.093, 11.192], [8.774, 2.046, 19.028], [1.358, 1.437, 23.413], [1.359, 6.692, 23.411], [6.611, 2.59, 23.834], [10.108, 4.899, 16.238], [5.203, 5.635, 16.282], [10.112, 7.842, 23.836], [10.11, 9.277, 22.307], [1.478, 0.36, 19.782], [9.975, 6.833, 19.726], [3.104, 7.84, 23.837], [8.358, 6.693, 23.416], [8.358, 0.188, 21.826], [4.858, 0.188, 21.824], [3.109, 4.026, 22.314], [6.609, 7.841, 23.844], [10.109, 5.399, 23.785], [7.413, 2.573, 16.663], [7.866, 10.264, 17.632], [3.051, 6.783, 19.814], [8.312, 5.806, 19.728], [3.064, 8.295, 18.3], [8.306, 0.219, 19.666], [10.13, 4.32, 20.126], [8.362, 2.914, 22.02], [4.859, 5.439, 21.829], [1.362, 5.43, 21.832], [1.546, 10.003, 17.976], [1.36, 2.905, 22.022], [4.858, 6.69, 23.416], [6.606, 0.15, 23.781], [3.108, 9.275, 22.306], [3.033, 9.508, 20.121], [1.359, 8.155, 22.013], [3.112, 5.397, 23.786], [6.61, 4.03, 22.31], [3.134, 4.233, 20.191], [4.975, 0.302, 19.647], [5.487, 5.744, 12.584], [6.608, 9.278, 22.312], [10.112, 4.028, 22.313], [6.818, 2.902, 18.675], [6.474, 6.752, 20.019], [2.772, 1.941, 16.67], [2.992, 3.082, 18.486], [6.718, 9.387, 20.109], [3.107, 2.587, 23.842], [6.125, 9.286, 15.67], [4.859, 2.913, 22.025], [3.36, 1.514, 19.674], [1.476, 4.451, 18.178], [4.779, 5.54, 19.729], [4.837, 6.764, 18.011], [10.108, 0.147, 23.78], [4.86, 8.161, 22.027], [1.358, 0.181, 21.828], [8.297, 4.472, 18.16], [10.124, 9.975, 20.113], [8.358, 5.44, 21.832], [6.602, 1.458, 20.093], [8.423, 3.925, 15.596], [10.109, 2.589, 23.839], [6.607, 5.399, 23.784], [4.932, 9.213, 18.415], [8.359, 1.444, 23.409], [1.217, 5.831, 19.691], [8.358, 8.162, 22.025], [3.107, 0.145, 23.778], [4.858, 1.44, 23.41], [10.156, 3.37, 18.212], [1.642, 7.292, 14.764], [6.961, 5.154, 15.554], [7.553, 7.5, 17.82], [3.786, 4.378, 15.712], [4.911, 4.063, 18.23], [3.529, 9.078, 13.887], [4.886, 6.978, 15.061], [5.125, 8.512, 14.31], [1.165, 0.745, 16.426], [3.794, 2.584, 15.03], [7.97, 8.724, 16.307], [2.486, 1.768, 13.796], [10.306, 2.14, 16.542], [6.217, 8.05, 18.836], [8.433, 1.162, 13.303], [1.401, 9.854, 10.793], [6.543, 0.778, 16.229], [3.146, 8.695, 16.398], [1.085, 2.091, 18.922], [1.223, 9.913, 15.038], [8.168, 0.184, 14.998], [1.391, 7.058, 17.864], [9.49, 7.856, 15.56], [10.94, 6.682, 16.167], [8.665, 2.987, 13.918]]}, "run_times": ["melt and quench of 2 cells with the learned potential PET-MAD, 64 runs (167 atoms): 3,048 to 6,376 s each on 4 vCPUs (AMD EPYC, Intel Xeon).", "r²SCAN relaxation, 128 runs (167 atoms): 121 to 1,069 s each on 16 vCPUs (AMD EPYC, Intel Xeon).", "HSE06 single point, 2 runs (167 atoms): 649 to 962 s each on 16 vCPUs (Intel Xeon)."]}